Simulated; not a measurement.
{"formula": "Ta5Sb4", "space_group": "I4/m", "property": "shifts of the vibrations at Γ with pressure", "method": {"name": "harmonic modes at Γ, from force constants by perturbation theory in r²SCAN, in cells with 2% less and more volume, with the shape and atoms relaxed", "program": "The DFT code, with our own scripts for the modes and their slopes", "known_error": "In our only test on a metal, Sb, the slope was nearly twice the measured one, while in 14 insulators without moments, half of 62 measured slopes, all under 10 cm⁻¹ per GPa, were met within 0.4."}, "notes": ["A Grüneisen parameter is −d ln ν/d ln V, and a slope is that times the frequency over the bulk modulus, both at zero pressure and 0 K.", "In our tests, two codes' Grüneisen parameters differed by up to 0.15 for lines above 170 cm⁻¹, and mostly by up to 0.4 for those from 90 to 150, and none under 90 was compared. For a line near 90 cm⁻¹ that pressure softens fast, they were −5.9 and −4.4.", "In our tests on 20 non-magnetic metals in r²SCAN, 1.5 times the k-points along each axis changed the highest line's Grüneisen parameter by 3% or less in 18, and by 10 and 14% in the other two.", "The k-points can move a metal's low modes far: in our tests a denser mesh raised one by half in one metal, and made a large imaginary one real in another.", "The values leave out spin–orbit coupling."], "caution": "Some of these results are doubtful; see the notes after them.", "structure": {"cell": {"a": 10.303, "c": 3.574}, "sites": [["Ta", "2a", 0, 0, 0], ["Ta", "8h", 0.3127, 0.373, 0], ["Sb", "8h", 0.0534, 0.294, 0]], "relaxed_in": "r²SCAN", "starting_structure": "a measured one from the Crystallography Open Database"}, "values": {"highest_mode_slope_cm-1_per_GPa": 2.6, "highest_mode_gruneisen_parameter": 1.37, "least_gruneisen_parameter_of_modes_from_50_cm-1": 0.6, "modes": [{"frequency_cm-1": 65, "symmetry": "Bg", "allowed_in": "Raman", "gruneisen_parameter": 0.6, "slope_cm-1_per_GPa": 0.4, "kinetic_energy_and_motion": "Sb 55%, Ta 45%"}, {"frequency_cm-1": 74, "symmetry": "Ag", "allowed_in": "Raman", "gruneisen_parameter": 3.7, "slope_cm-1_per_GPa": 2.5, "kinetic_energy_and_motion": "Ta 69%, Sb 31%"}, {"frequency_cm-1": 86, "symmetry": "Bg", "allowed_in": "Raman", "gruneisen_parameter": 4.0, "slope_cm-1_per_GPa": 3.1, "kinetic_energy_and_motion": "Ta 90%"}, {"frequency_cm-1": 98, "symmetry": "Eg", "allowed_in": "Raman", "gruneisen_parameter": 1.3, "slope_cm-1_per_GPa": 1.1, "kinetic_energy_and_motion": "Ta 54%, Sb 46%"}, {"frequency_cm-1": 109, "symmetry": "Eu", "allowed_in": "infrared", "gruneisen_parameter": 1.0, "slope_cm-1_per_GPa": 0.9, "kinetic_energy_and_motion": "Ta 69%, Sb 31%"}, {"frequency_cm-1": 121, "symmetry": "Au", "allowed_in": "infrared", "gruneisen_parameter": 1.4, "slope_cm-1_per_GPa": 1.5, "kinetic_energy_and_motion": "Ta 73%, Sb 27%"}, {"frequency_cm-1": 135, "symmetry": "Ag", "allowed_in": "Raman", "gruneisen_parameter": 1.0, "slope_cm-1_per_GPa": 1.3, "kinetic_energy_and_motion": "Sb 52%, Ta 48%"}, {"frequency_cm-1": 142, "symmetry": "Bu", "allowed_in": "neither Raman nor infrared", "gruneisen_parameter": 1.5, "slope_cm-1_per_GPa": 1.9, "kinetic_energy_and_motion": "Sb 83%, Ta 17%"}, {"frequency_cm-1": 150, "symmetry": "Eu", "allowed_in": "infrared", "gruneisen_parameter": 1.0, "slope_cm-1_per_GPa": 1.4, "kinetic_energy_and_motion": "Ta 73%, Sb 27%"}, {"frequency_cm-1": 152, "symmetry": "Bu", "allowed_in": "neither Raman nor infrared", "gruneisen_parameter": 0.8, "slope_cm-1_per_GPa": 1.1, "kinetic_energy_and_motion": "Ta 83%, Sb 17%"}, {"frequency_cm-1": 161, "symmetry": "Eg", "allowed_in": "Raman", "gruneisen_parameter": 1.3, "slope_cm-1_per_GPa": 1.9, "kinetic_energy_and_motion": "Sb 54%, Ta 46%; stretches Ta–Sb"}, {"frequency_cm-1": 167, "symmetry": "Bg", "allowed_in": "Raman", "gruneisen_parameter": 1.2, "slope_cm-1_per_GPa": 1.9, "kinetic_energy_and_motion": "Sb 68%, Ta 32%; stretches Ta–Sb"}, {"frequency_cm-1": 172, "symmetry": "Ag", "allowed_in": "Raman", "gruneisen_parameter": 1.5, "slope_cm-1_per_GPa": 2.3, "kinetic_energy_and_motion": "Sb 52%, Ta 48%; stretches Ta–Sb"}, {"frequency_cm-1": 181, "symmetry": "Au", "allowed_in": "infrared", "gruneisen_parameter": 1.33, "slope_cm-1_per_GPa": 2.2, "kinetic_energy_and_motion": "Ta 62%, Sb 38%; stretches Ta–Sb"}, {"frequency_cm-1": 182, "symmetry": "Eu", "allowed_in": "infrared", "gruneisen_parameter": 0.88, "slope_cm-1_per_GPa": 1.4, "kinetic_energy_and_motion": "Ta 58%, Sb 42%; stretches Ta–Sb"}, {"frequency_cm-1": 204, "symmetry": "Ag", "allowed_in": "Raman", "gruneisen_parameter": 1.33, "slope_cm-1_per_GPa": 2.5, "kinetic_energy_and_motion": "Sb 64%, Ta 36%; stretches Ta–Sb"}, {"frequency_cm-1": 208, "symmetry": "Bg", "allowed_in": "Raman", "gruneisen_parameter": 1.57, "slope_cm-1_per_GPa": 3.0, "kinetic_energy_and_motion": "Sb 67%, Ta 33%; stretches Ta–Sb"}, {"frequency_cm-1": 211, "symmetry": "Eu", "allowed_in": "infrared", "gruneisen_parameter": 1.37, "slope_cm-1_per_GPa": 2.6, "kinetic_energy_and_motion": "Sb 65%, Ta 35%; stretches Ta–Sb"}], "bulk_modulus_GPa": 110, "percent_change_of_axes_for_1_percent_of_volume": {"a": 0.3, "c": 0.4}}, "ground_state": {"method": "r²SCAN", "program": "dft", "energy_above_hull_meV_per_atom": 0, "magnetic_order": "none"}, "notes_on_the_results": {"notes": ["If it's really a metal, free electrons largely hide the infrared lines.", "A separate calculation of its harmonic spectrum, by frozen waves, found no imaginary mode at its own wavevectors.", "The remaining notes are on the crystal's structure and ground state.", "Learned potentials relaxed some other structures of this formula and put them higher, and DFT didn't calculate them, so one may still be lower."]}, "run_times": {"this_property": ["r²SCAN relaxation in a fixed cell, 5 runs (9 atoms, 648 k-points): from 12 s (1 step) to 16 s (4 steps) on 16 vCPUs (AMD EPYC), summing to 70 s.", "r²SCAN DFPT Γ-point phonons with their ground state, 3 runs (9 atoms, 648 k-points): 45 to 52 min each on 16 vCPUs (AMD EPYC), summing to 2.4 h.", "Together these used 39 vCPU-hours."]}}